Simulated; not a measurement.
{"material": "amorphous SiO₂/largely crystalline HfO₂ with an oxide layer of 50% Al and 50% W", "family": "dipole layers between amorphous silica and largely crystalline hafnia", "design": {"dopant": "Al", "codopant": "W", "share": 50}, "added_cations_1e14_per_cm2": {"Al": 3.63, "W": 3.63}, "method": "Learned potentials made this structure. NEP89 quenched the two films, and PET-MAD relaxed them, and then, with every mass set to 25 u, melted the middle of the stack at 5000 K, held it at 3200 K for 4.5 ps, cooled it to 1400 K in 9 ps and then to 100 K, and relaxed it. r²SCAN at 500 eV (PAW, Γ point, dipole correction) then relaxed it for up to 12 steps, towards 0.12 eV/Å. Atoms tagged 0 stayed where the potentials put them, and those tagged 2 moved as one body. The undoped stacks' and crystalline oxides' values were calculated beforehand in the DFT code, with the same PAW files. A threshold shift is the vacuum step of a blank, which is the same stack with a layer of HfO₂, less this stack's.", "check_against_measurements": "This method missed its check: for six elements, differences between mean shifts were 0.32 V off, where 0.25 was allowed and predicting no change gives 0.44. That supports a large change's direction, and not its size. The other quantities are unchecked. Measured with Al alone, in other stacks: +40 mV for each 10¹⁴/cm² (Suarez-Segovia et al., IEEE Electron Device Letters), and +0.12 V for 0.56 nm of its oxide (Zheng et al., IEEE Transactions on Electron Devices, 2022). No measured shift was compared for W.", "limits": "There is no silicon channel, gate metal or fixed charge, and the layer was put at the interface by hand. The potentials have no explicit long-range electrostatics. PET-MAD's energies favour large dipoles more than r²SCAN's do, so it probably exaggerates differences between layers. The slab's free faces can set its gap. The melt's height is fixed by an assumed volume for each oxide, which the added thickness mostly repeats.", "note": "This is one small glass. Its step scatters from glass to glass by 0.6 to 1.2 V, depending on the layer, so only the mean of many is a prediction. A state's shares are as the DFT code divides it among the atoms, and another division would give other shares.", "zero_of_the_shifts": "The blank only adds HfO₂ to HfO₂, which should shift nothing, yet its vacuum step lies 0.26 ± 0.05 V from that of the stack with no layer, for an unknown cause. So the zero of these shifts is unsure by about that much, and those from the blank were mostly more negative than the measured ones.", "threshold_shift_of_all_cells_V": {"mean": 0.095, "standard_error": 0.073, "cells": 124, "mean_from_the_stack_with_no_layer": 0.362}, "r2SCAN": {"vacuum_step_hafnia_less_silica_eV": -0.695, "slab_gap_eV": 3.034, "highest_filled_state_shares": {"O": 0.96, "Si": 0.01, "Hf": 0.01, "Al": 0.01, "W": 0.0}, "lowest_empty_state_shares": {"O": 0.41, "Si": 0.0, "Hf": 0.03, "Al": 0.01, "W": 0.55}, "threshold_shift_V": -1.0, "largest_force_left_eV_per_angstrom": 0.105, "dopants": {"Al": {"effective_coordination_number": 4.3, "oxygen_bond_angstrom": 1.791, "share_of_its_oxygens_on_Si": 0.29, "share_of_its_oxygens_on_Hf": 0.41}, "W": {"effective_coordination_number": 4.38, "oxygen_bond_angstrom": 1.817, "share_of_its_oxygens_on_Si": 0.0, "share_of_its_oxygens_on_Hf": 0.53}}, "Si_O_Si_bridges": 44, "oxygens_on_one_Si": 7, "O_O_bonds": 0}, "structure_from_the_learned_potentials": {"cell_angstrom": [10.5, 10.5, 30.0], "elements": "O O O O O Si Si O O O O O O O Si O O Si O O O Si Si Si Si O O Si O O O Si O Si O O O O O O O Si O O O Si O Si O O Si Si O O Si O Si O O Si Si O O O Si O Si O O Si O Si O O O O Hf Hf O Hf Hf O O O O O O O O Hf O O Hf Hf O Hf O Hf Hf O O O Hf O Hf Hf O Hf O Hf O O O O Hf O Hf Hf O Hf O Hf O Hf O O O O O O O O O O O O O O O Hf Hf Hf O O O O O Al O W O Al W Al O O Al O O O O W O O O O O W O O", "tags": "00010000110000011110000101110100111110010010011010111110110100111001111021121221221111122221212221111121122211212212122211121112221211222121211211111111111111111111111111", "positions_angstrom": [[8.595, 2.858, 5.422], [7.49, 2.323, 7.732], [4.572, 2.184, 8.016], [3.157, 8.425, 13.779], [8.938, 7.068, 8.673], [7.246, 3.088, 6.323], [4.482, 1.883, 6.427], [7.182, 4.684, 6.605], [6.516, 2.222, 12.746], [5.204, 10.338, 9.283], [0.291, 10.341, 8.086], [3.583, 8.041, 5.97], [9.866, 8.601, 6.38], [5.073, 6.066, 6.534], [10.054, 2.414, 6.024], [0.154, 4.945, 14.327], [3.666, 5.878, 15.136], [4.86, 1.447, 9.41], [2.486, 4.552, 12.732], [5.875, 2.416, 5.743], [7.478, 7.368, 6.572], [3.532, 6.531, 6.574], [8.811, 2.454, 8.654], [3.604, 0.869, 12.095], [6.568, 6.095, 7.108], [8.97, 3.821, 9.455], [3.405, 0.895, 10.301], [5.377, 3.024, 11.886], [2.935, 6.519, 8.094], [3.319, 4.798, 10.161], [10.207, 0.818, 5.686], [3.209, 9.513, 6.557], [5.122, 4.603, 11.984], [10.404, 8.535, 13.47], [10.462, 10.172, 13.439], [0.635, 2.329, 13.521], [8.991, 1.153, 9.566], [2.65, 5.409, 5.76], [6.499, 6.269, 8.729], [5.655, 2.446, 10.362], [4.184, 0.282, 6.182], [2.167, 3.931, 6.301], [0.778, 5.535, 9.587], [8.343, 9.506, 8.199], [10.048, 2.59, 7.634], [7.765, 6.72, 9.737], [3.934, 2.412, 12.311], [9.527, 10.202, 9.096], [8.657, 5.829, 10.744], [0.786, 3.398, 5.598], [3.558, 5.154, 11.747], [1.041, 0.822, 13.847], [9.633, 9.365, 10.468], [3.128, 8.989, 10.926], [2.681, 8.047, 12.302], [2.064, 4.099, 7.936], [3.679, 9.752, 9.633], [2.307, 0.41, 12.837], [1.741, 9.798, 5.962], [9.922, 4.849, 10.318], [8.673, 8.107, 7.404], [3.147, 9.31, 8.16], [9.329, 1.206, 19.032], [8.976, 8.213, 12.73], [8.368, 8.954, 11.444], [3.262, 2.797, 5.896], [2.335, 5.307, 9.006], [7.315, 8.006, 10.621], [7.52, 10.287, 11.84], [6.51, 0.525, 12.834], [1.066, 7.96, 12.416], [0.245, 10.005, 6.496], [4.011, 2.717, 24.512], [4.248, 1.8, 18.569], [10.255, 9.921, 20.97], [1.569, 2.716, 24.572], [4.799, 1.01, 20.387], [2.718, 4.466, 24.146], [9.219, 7.965, 22.558], [7.766, 2.535, 18.513], [0.13, 6.215, 23.048], [9.259, 9.721, 24.508], [0.322, 6.262, 20.904], [8.27, 6.45, 20.28], [7.898, 8.2, 16.113], [1.188, 8.832, 19.338], [8.408, 3.428, 14.408], [9.259, 2.72, 24.51], [6.817, 2.718, 24.565], [2.717, 0.965, 24.146], [6.498, 0.968, 22.747], [6.693, 1.011, 19.462], [7.964, 4.467, 24.139], [0.615, 4.345, 20.261], [1.569, 9.714, 24.571], [0.132, 2.717, 23.042], [9.221, 0.974, 22.554], [8.38, 0.569, 20.609], [1.225, 0.602, 20.081], [1.412, 1.291, 18.329], [2.422, 4.026, 19.709], [4.343, 1.386, 15.563], [2.718, 7.964, 24.148], [8.834, 5.241, 16.632], [7.032, 2.218, 15.215], [5.38, 6.218, 23.038], [6.494, 4.468, 22.748], [7.965, 7.967, 24.14], [5.748, 5.977, 20.865], [4.187, 4.793, 19.734], [3.971, 0.968, 22.56], [3.427, 6.567, 19.517], [6.818, 6.218, 24.563], [4.011, 9.72, 24.517], [6.45, 7.89, 20.153], [3.969, 7.972, 22.561], [9.956, 7.966, 20.054], [7.968, 0.968, 24.137], [1.246, 0.967, 22.756], [0.133, 9.715, 23.041], [9.516, 4.411, 19.086], [7.526, 4.624, 20.819], [0.441, 2.484, 20.958], [5.38, 2.717, 23.039], [7.022, 4.439, 18.871], [4.382, 4.52, 17.688], [5.596, 9.656, 20.969], [1.244, 4.468, 22.76], [1.571, 6.215, 24.578], [4.014, 6.218, 24.514], [3.058, 0.021, 20.242], [6.819, 9.718, 24.566], [9.872, 9.855, 17.031], [8.106, 9.056, 20.082], [9.216, 4.474, 22.555], [3.967, 4.472, 22.558], [9.259, 6.217, 24.519], [6.306, 2.205, 17.1], [1.246, 7.962, 22.759], [0.084, 1.13, 16.935], [5.38, 9.718, 23.042], [2.968, 8.297, 18.584], [5.173, 8.358, 18.598], [6.496, 7.969, 22.749], [3.56, 10.01, 17.446], [8.009, 2.711, 20.718], [6.928, 0.413, 14.375], [9.681, 8.236, 16.526], [10.435, 4.102, 11.594], [6.315, 8.239, 16.926], [1.292, 0.697, 15.418], [3.326, 7.668, 15.324], [4.904, 4.954, 16.024], [8.502, 5.849, 18.371], [4.985, 8.2, 15.733], [7.098, 7.096, 18.278], [0.892, 3.958, 12.983], [9.708, 7.264, 18.117], [5.159, 2.957, 20.906], [10.446, 7.936, 14.958], [6.265, 10.1, 17.053], [9.688, 4.088, 15.56], [4.987, 0.068, 12.394], [0.485, 3.27, 16.453], [8.707, 2.266, 16.584], [6.189, 6.096, 16.231], [3.519, 6.751, 11.834], [4.748, 0.796, 17.135], [5.591, 3.699, 14.953], [2.489, 7.651, 16.835]]}, "structure_after_r2SCAN": {"cell_angstrom": [10.5, 10.5, 30.0], "elements": "O O O O O Si Si O O O O O O O Si O O Si O O O Si Si Si Si O O Si O O O Si O Si O O O O O O O Si O O O Si O Si O O Si Si O O Si O Si O O Si Si O O O Si O Si O O Si O Si O O O O Hf Hf O Hf Hf O O O O O O O O Hf O O Hf Hf O Hf O Hf Hf O O O Hf O Hf Hf O Hf O Hf O O O O Hf O Hf Hf O Hf O Hf O Hf O O O O O O O O O O O O O O O Hf Hf Hf O O O O O Al O W O Al W Al O O Al O O O O W O O O O O W O O", "tags": "00010000110000011110000101110100111110010010011010111110110100111001111021121221221111122221212221111121122211212212122211121112221211222121211211111111111111111111111111", "positions_angstrom": [[8.595, 2.858, 5.422], [7.49, 2.323, 7.732], [4.572, 2.184, 8.016], [3.47, 8.464, 13.705], [8.938, 7.068, 8.673], [7.246, 3.088, 6.323], [4.482, 1.883, 6.427], [7.182, 4.684, 6.605], [6.8, 2.236, 12.61], [5.327, 10.31, 9.137], [0.291, 10.341, 8.086], [3.583, 8.041, 5.97], [9.866, 8.601, 6.38], [5.073, 6.066, 6.534], [10.054, 2.414, 6.024], [0.542, 4.957, 14.252], [4.1, 5.967, 15.006], [5.006, 1.414, 9.345], [2.724, 4.496, 12.63], [5.875, 2.416, 5.743], [7.478, 7.368, 6.572], [3.532, 6.531, 6.574], [8.811, 2.454, 8.654], [3.875, 0.853, 12.059], [6.568, 6.095, 7.108], [8.999, 3.801, 9.476], [3.612, 0.865, 10.285], [5.626, 3.006, 11.776], [2.935, 6.519, 8.094], [3.398, 4.817, 10.091], [10.207, 0.818, 5.686], [3.209, 9.513, 6.557], [5.348, 4.582, 11.801], [10.698, 8.52, 13.389], [10.723, 10.157, 13.358], [0.901, 2.298, 13.384], [8.978, 1.145, 9.561], [2.65, 5.409, 5.76], [6.499, 6.269, 8.729], [5.868, 2.387, 10.258], [4.184, 0.282, 6.182], [2.167, 3.931, 6.301], [0.792, 5.549, 9.576], [8.343, 9.506, 8.199], [10.048, 2.59, 7.634], [7.785, 6.698, 9.745], [4.206, 2.395, 12.259], [9.527, 10.202, 9.096], [8.689, 5.801, 10.738], [0.786, 3.398, 5.598], [3.776, 5.133, 11.654], [1.313, 0.804, 13.743], [9.752, 9.313, 10.41], [3.395, 8.937, 10.874], [2.968, 8.027, 12.26], [2.064, 4.099, 7.936], [3.824, 9.73, 9.575], [2.567, 0.367, 12.745], [1.741, 9.798, 5.962], [9.963, 4.836, 10.324], [8.673, 8.107, 7.404], [3.147, 9.31, 8.16], [9.844, 1.32, 18.842], [9.247, 8.163, 12.695], [8.549, 8.887, 11.444], [3.262, 2.797, 5.896], [2.335, 5.307, 9.006], [7.415, 7.977, 10.676], [7.768, 10.258, 11.803], [6.786, 0.546, 12.772], [1.352, 7.947, 12.336], [0.245, 10.005, 6.496], [4.617, 2.762, 24.346], [4.756, 1.825, 18.444], [10.811, 9.991, 20.811], [2.176, 2.761, 24.407], [5.381, 1.046, 20.224], [3.325, 4.511, 23.981], [9.825, 8.01, 22.392], [8.24, 2.601, 18.363], [0.737, 6.26, 22.882], [9.866, 9.766, 24.342], [0.892, 6.307, 20.745], [8.811, 6.539, 20.144], [8.38, 8.303, 15.986], [1.726, 8.889, 19.218], [8.839, 3.47, 14.286], [9.865, 2.765, 24.345], [7.424, 2.763, 24.399], [3.324, 1.01, 23.98], [7.105, 1.013, 22.581], [7.247, 1.054, 19.304], [8.571, 4.512, 23.974], [1.167, 4.392, 20.104], [2.176, 9.759, 24.405], [0.738, 2.762, 22.876], [9.828, 1.019, 22.389], [8.966, 0.644, 20.45], [1.837, 0.593, 19.932], [1.951, 1.304, 18.192], [2.986, 4.141, 19.565], [4.795, 1.537, 15.415], [3.324, 8.009, 23.982], [9.252, 5.274, 16.547], [7.442, 2.298, 15.073], [5.986, 6.263, 22.872], [7.101, 4.513, 22.582], [8.572, 8.012, 23.974], [6.328, 6.028, 20.725], [4.773, 4.869, 19.597], [4.577, 1.013, 22.395], [4.042, 6.657, 19.406], [7.425, 6.263, 24.398], [4.618, 9.765, 24.352], [7.017, 7.949, 20.007], [4.576, 8.017, 22.395], [10.492, 8.02, 19.932], [8.574, 1.013, 23.972], [1.853, 1.012, 22.591], [0.74, 9.76, 22.876], [9.975, 4.484, 19.027], [8.123, 4.672, 20.67], [1.033, 2.524, 20.788], [5.987, 2.762, 22.873], [7.498, 4.5, 18.758], [4.868, 4.585, 17.537], [6.183, 9.706, 20.811], [1.851, 4.513, 22.595], [2.178, 6.26, 24.413], [4.62, 6.263, 24.349], [3.665, -0.035, 20.047], [7.425, 9.763, 24.4], [10.37, 9.885, 16.985], [8.666, 9.132, 19.926], [9.822, 4.518, 22.39], [4.574, 4.516, 22.392], [9.866, 6.262, 24.354], [6.777, 2.297, 16.957], [1.853, 8.007, 22.593], [0.54, 1.174, 16.872], [5.986, 9.763, 22.876], [3.526, 8.394, 18.504], [5.717, 8.46, 18.444], [7.102, 8.014, 22.583], [4.042, 10.073, 17.238], [8.545, 2.745, 20.574], [7.274, 0.476, 14.286], [10.157, 8.284, 16.451], [10.55, 4.115, 11.581], [6.786, 8.316, 16.776], [1.66, 0.72, 15.292], [3.788, 7.757, 15.248], [5.355, 5.059, 15.882], [9.006, 5.932, 18.257], [5.459, 8.32, 15.558], [7.621, 7.177, 18.138], [1.123, 3.936, 12.884], [10.237, 7.296, 17.997], [5.731, 2.992, 20.746], [10.843, 7.934, 14.87], [6.735, 10.194, 16.888], [10.1, 4.098, 15.501], [5.263, 0.074, 12.354], [0.928, 3.327, 16.397], [9.172, 2.324, 16.426], [6.61, 6.231, 16.133], [3.798, 6.72, 11.815], [5.214, 0.872, 16.963], [6.075, 3.831, 14.796], [3.006, 7.697, 16.785]]}, "run_times": ["melt and quench of 2 cells with the learned potential PET-MAD, 64 runs (170 atoms): 2,884 to 5,459 s each on 4 vCPUs (AMD EPYC).", "r²SCAN relaxation, 127 runs (170 atoms): 126 to 1,342 s each on 16 vCPUs (AMD EPYC, Intel Xeon).", "HSE06 single point, 4 runs (170 atoms): 478 to 1,537 s each on 16 vCPUs (AMD EPYC, Intel Xeon)."]}